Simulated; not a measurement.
{"formula": "GeV2S4", "space_group": "C2/m", "property": "plasma frequency and Fermi velocity", "method": {"name": "r²SCAN", "program": "The DFT code and BoltzTraP2 26.3.1", "known_error": "In our tests on 28 metals, its plasma frequencies missed the measured ones by 13% in the median and were mostly too high, most of all in the magnets Fe and FeSn, at 1.7 and 2.6 times the measured."}, "notes": ["BoltzTraP2 interpolated the bands from 3460 irreducible k-points. The sums over the Fermi surface are at 300 K, without spin–orbit coupling, averaged over magnetic domains. The plasma frequency is Drude's, unscreened. All electrons are taken to have one mean free path λ, which isn't calculated. Correlations that make electrons heavier are left out.", "These are the figures of the magnetic order that is given, and can change much with that order.", "The remaining notes are on the crystal's structure and ground state.", "Without a U, r²SCAN can turn an insulating sulfide or selenide with moments into a metal, as r²SCAN did GaV₄S₈ in our tests, though most such metals had no gap in HSE06 either.", "r²SCAN can give a metal moments that are too large, or that the real one lacks, and can choose the wrong order."], "caution": "Some of these results are doubtful; see the notes after them.", "structure": {"cell": {"a": 13.413, "b": 3.454, "c": 5.974, "beta": 112.6}, "sites": [["Ge", "2a", 0, 0, 0], ["V", "4i", 0.263, 0, 0.2967], ["S", "4i", 0.1276, 0, 0.4623], ["S", "4i", 0.3518, 0, 1.0023]], "relaxed_in": "r²SCAN", "starting_structure": "a calculated one from the Alexandria database"}, "values": {"plasma_frequency_eV": 1.04, "rms_fermi_velocity_1e5_m_per_s": 2.41, "resistivity_times_mean_free_path_1e-16_ohm_m2": 124, "lowest_plasma_frequency_eV": 0.59, "highest_plasma_frequency_eV": 1.32, "resistivity_times_mean_free_path_along_best_axis_1e-16_ohm_m2": 71.7, "resistivity_times_mean_free_path_along_worst_axis_1e-16_ohm_m2": 329}, "ground_state": {"method": "r²SCAN", "program": "dft", "energy_above_hull_meV_per_atom": 92, "magnetic_order": "antiferromagnetic", "kind_of_order_is_decided_in_this_method": false}, "notes_on_the_results": {"notes": ["The plasma frequency is 1.32 eV at 16° from [101], 1.07 along b and 0.59 at 20° from c, with a root mean square of 1.04. On their own k-mesh, these sums have 0.13 states per eV and atom at the Fermi level.", "The resistivity times λ is 71.7 × 10⁻¹⁶ Ω m² at 17° from [101], 140 along b and 329 at 21° from c, with a harmonic mean of 124.", "In this method it has few carriers, whose number rests on a slight overlap of the bands, so these figures are only rough.", "The remaining notes are on the crystal's structure and ground state.", "The magnetic order is undecided, since the lowest states are too close to rank with confidence.", "A non-collinear magnetic order, of which none was calculated, is likely to be lower.", "In its magnetic order, a distortion strains the crystal by up to 0.9% and shifts atoms by up to 0.05 Å, which is averaged out in the structure that is given."]}, "run_times": {"this_property": ["r²SCAN single point with band energies, 12 runs (14 atoms, 392 k-points, spin-polarised): from 39 s (bands at 170 k-points) to 76 s (bands at 692 k-points) on 16 vCPUs (AMD EPYC), summing to 12 min.", "BoltzTraP2, band interpolation and Boltzmann transport, 3 runs (14 atoms, 8 bands): from 3 s (170 irreducible k-points) to 6 s (1,184 irreducible k-points) on 4 vCPUs, summing to 13 s.", "BoltzTraP2, band interpolation and Boltzmann transport (14 atoms, 8 bands, 3,460 irreducible k-points): 71 s on 32 vCPUs (AMD EPYC).", "Together these used 3.8 vCPU-hours."]}}